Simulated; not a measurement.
{"property": "capture of carriers at a defect's level", "host": "α-Al₂O₃", "formula": "Al2O3", "space_group": "R-3c", "defect": "F on a site of O next to Y on a site of Al", "symbol": "F_O–Y_Al", "level": "(+1/0)", "method": "Every value is calculated by DFT, and not measured, in our plane-wave PAW DFT code. Each is under its method's name: the screened hybrid HSE06; DD-r²SCAN, which is r²SCAN with a share of 1/ε∞ = 0.322 of unscreened exact exchange; the middle-range hybrid HISS; or plain r²SCAN, whose gap is too narrow. The cell has 190 sites, on r²SCAN's lattice, with one mean-value k-point and smooth cutoffs centred on 510 eV (HSE06 and HISS) and 570 eV (DD-r²SCAN and r²SCAN). Each charge's start came from a search of many sites, shapes and spins in r²SCAN and HSE06, on an earlier build. HSE06 relaxed those starts. To find two states that a downhill path joins, one charge's structure is then given the other charge and relaxed. Each method relaxed both states at those spins, and followed each along the line through the minima, with closed shells kept unpolarised. Lower electronic states were searched for at both minima's structures, and not at the other points. The points take a looser SCF tolerance than the default, which moved a test's energy by under 0.2 meV. Where the carrier leaves its orbital on the defect, the difference of the two curves is extended as a straight line. Levels have Kumagai and Oba's correction (Phys. Rev. B 89, 195205), and count from that method's own band edges. The ions beyond the cell are added, as a second vibration that a point charge displaces, to the relaxation energies, Huang–Rhys factors, light, barriers and cross-sections. Cross-sections follow Alkauskas, Yan and Van de Walle (Phys. Rev. B 90, 075202), on each method's anharmonic curves. All take HSE06's electron–phonon coupling with the bands within 26 meV of the edge, uncorrected for the cell's charge, and a point charge's Sommerfeld factor at HSE06's harmonic mean mass. That analysis is by our own code. There is no spin–orbit coupling, dispersion term, vibrational entropy or narrowing of the gap by vibrations.", "lab_check": {"result": "This kind missed most of the marks that were set before it was compared with measurements. Only its levels passed. The figures are HSE06's, mostly for Si, Ge and GaN, and no gate oxide or silicon nitride was checked.", "levels": "Passed in HSE06 and DD-r²SCAN, and missed in the other two. 55 of 57 were found, and missed by 0.13 eV on average (10% of the gap), and by up to 0.67. DD-r²SCAN's missed by 0.13, HISS's by 0.18 and r²SCAN's by 0.28. Differences within a host missed by 0.14 eV, which is 90% of their mean size, though those over 0.2 eV had the right sign in 93% of pairs. The only three in oxides (Ga₂O₃ and ZnO) were all about 0.4 eV too shallow (34 to 71% of their depth). HSE06's gaps of GaN and AlN are 8% too narrow, and the other hybrids' 5 to 16% too wide. Oxides' gaps may be further off.", "relaxation_energies": "Missed. 20 were too large by 0.17 eV on average (53% of the measured mean), as an offset and not a factor, and the other hybrids' were larger still. In GaN about 0.07 eV of that comes from how the measured ones are defined. Changes within a host were good to 28%, and those over 0.1 eV had the right sign in 96% of pairs. Ten phonon energies were 37% too low, largely as they leave out the ions beyond the cell.", "light": "Missed. All 16 energies were too low, by 0.45 eV on average (17%; DD-r²SCAN's missed by 12% and HISS's by 11%) and by up to 1.3 in ZnO, though changes over 0.2 eV within a host all had the right sign. Ten widths in GaN were within 11% on average, but their order was unreliable.", "cross_sections": "Missed badly. 30 of 44 got a value. The 16 that release under three times their relaxation energy were off by a median factor of 10, and by up to 10⁵. The other 14 were off by a median factor of about 6,000, and by up to 10¹⁰ or more, nearly all too low, as were all 7 at attractive centres.", "barriers": "Missed. The cross-sections' own had a value for only 11, which missed by 0.02 eV on average, or as much as their size. Of the 16 classical barriers on the curves, 8 were under 0.1 eV, and the rest were 0.12 to 2.3 eV. So a high barrier or a small cross-section here doesn't show that the real capture is slow."}, "known_error": "A random sample, of 69 levels of 25 defects, was repeated in HSE06 in a cell about twice as large, at one k-point. In gaps over 2 eV the levels moved by 0.3% of the gap on average, the relaxation energies by 1.5% of their mean and the barriers by 5% of theirs. In narrower gaps those were 1.3%, 7% and 27%, the last mostly in a few cases. Cross-sections typically moved under twofold, but at worst by over 10⁵ (in Ge). By the later, fuller set of those repeats, about one in nine distances between the minima, and one in seven Huang–Rhys factors, moved by 10% or more. Searching 26 crossings in all coordinates changed their barriers by about 20% of their mean, and lowered 5 by over 0.1 eV. In a small cell, VASP's HSE06 repeated 172 sums of the two relaxation energies to 0.3% of their mean in the wider gaps, and to 0.5% in the narrower. In one more it ended in another electronic state, and was 55% higher. A barrier that rests on an extended curve is rough. Searching 61 defects again, with three times the random moves, found a lower state at 7 of their 183 stable charges (4%).", "definitions": "Q is the mass-weighted distance along the straight line from the higher charge's minimum (x = 0) to the lower's (x = 1). A charge's relaxation energy is its energy at the other's structure above its own minimum. Its phonon energy is from the cell's curvature along Q about that minimum, and its Huang–Rhys factor counts the phonons in its relaxation. A barrier on the curves is the least classical energy at which the two states meet, with the carrier at its band's edge. Tunnelling or a crossing off the line can make a real activation energy far lower, and a repulsive centre's field adds to it. Marcus's is (released − λ)²/4λ, for the mean relaxation energy λ, where the two are within twofold. A capture is inverted if it releases more than the final charge's relaxation energy. Light's energies are vertical ones, between the level and that band's edge. They're given where they lie in the gap and both charges keep the carrier on the defect, and don't show that it glows. A width is at half height, for a Gaussian. It takes one vibration along the line for all those in the cell, and so is narrower than they would give wherever soft and stiff ones both take part. A cross-section is for direct capture by many phonons alone, into one final structure, and is the coefficient over √(3kT/m), with the density-of-states mass. It leaves out capture through excited or hydrogen-like states, other vibrations, Auger capture and light, so a real one can be far larger. The carrier is taken to be in its band, though many oxides trap holes by themselves. A host's atom between the sites, with an empty site beside it, has sometimes just swung aside by about 1 Å, with its bonds whole. A small v is a vacancy.", "notes_with_values_in_HSE06_unless_they_name_another_method": ["Some of these results are doubtful; see the notes after them."], "band_gap_eV": {"HSE06": 8.11, "DD-r²SCAN": 10.15, "HISS": 9.45, "r²SCAN": 7.15}, "level_above_valence_band_eV": {"HSE06": 7.55, "DD-r²SCAN": 8.64, "HISS": 8.31, "r²SCAN": 6.74}, "distance_between_the_minima_u½Å": {"HSE06": 4.4, "DD-r²SCAN": 4.65, "HISS": 4.61, "r²SCAN": 4.52}, "longest_move_of_an_atom_Å": {"HSE06": 0.43, "DD-r²SCAN": 0.44, "HISS": 0.44, "r²SCAN": 0.42}, "part_of_each_relaxation_energy_from_ions_beyond_the_cell_eV": 0.39, "states": [{"charge": 1, "net_spin_μB": 0, "structure_in_HSE06": "One F lies on a 4-fold site of O, with 3 Al at 1.94 to 2.20 Å and 1 Y at 2.38 Å. One Y lies 0.37 Å from a 6-fold site of Al, with 8 O at 2.03 to 3.07 Å and 1 F at 2.38 Å. Those two atoms are 2.38 Å apart.", "relaxation_energy_eV": {"HSE06": 2.4, "DD-r²SCAN": 2.63, "HISS": 2.63, "r²SCAN": 2.37}, "phonon_energy_meV": {"HSE06": 31, "DD-r²SCAN": 32, "HISS": 32, "r²SCAN": 30}, "Huang_Rhys_factor": {"HSE06": 67.0, "DD-r²SCAN": 74.0, "HISS": 74.0, "r²SCAN": 68.0}}, {"charge": 0, "net_spin_μB": 1, "structure_in_HSE06": "One F lies 0.57 Å from a 4-fold site of O, with 2 Al at 1.82 to 1.85 Å and 1 Y at 2.31 Å. One Y lies on a 6-fold site of Al, with 5 O at 2.11 to 2.23 Å and 1 F at 2.31 Å. Those two atoms are 2.31 Å apart.", "relaxation_is_a_rough_one_from_an_extended_curve_in": "HSE06, DD-r²SCAN, HISS and r²SCAN", "relaxation_energy_eV": {"HSE06": 1.83, "DD-r²SCAN": 2.35, "HISS": 2.3, "r²SCAN": 2.19}, "phonon_energy_meV": {"HSE06": 30, "DD-r²SCAN": 32, "HISS": 32, "r²SCAN": 29}, "Huang_Rhys_factor": {"HSE06": 51.0, "DD-r²SCAN": 65.0, "HISS": 64.0, "r²SCAN": 66.0}}], "electron_capture": {"reaction": "F_O–Y_Al(+1) + e⁻ → F_O–Y_Al(0)", "centre": "attractive", "energy_released_eV": {"HSE06": 0.56, "DD-r²SCAN": 1.5, "HISS": 1.13, "r²SCAN": 0.41}, "barrier_rests_on_an_extended_curve_in": "HSE06, DD-r²SCAN, HISS and r²SCAN", "barrier_on_the_curves_eV": {"DD-r²SCAN": "0.0 to 0.1, by where the extension begins", "HISS": "0.1 to 0.2, by where the extension begins"}, "Marcus's_barrier_eV": {"HSE06": 0.28, "DD-r²SCAN": 0.1, "HISS": 0.18, "r²SCAN": 0.38}, "absorbed_light_that_frees_the_carrier_eV": {"HSE06": 2.96, "DD-r²SCAN": 4.13, "HISS": 3.76, "r²SCAN": 2.78}, "doubts_on_the_cross_section": "An attractive centre often captures much faster through its hydrogen-like states.", "direct_multiphonon_cross_section_at_300_K_cm²": {"HSE06": 3e-16, "r²SCAN": 1.9e-18}, "in_HSE06": {"coupling_eV_per_u½Å": 0.13, "coupling_taken_at": "F_O–Y_Al(0)", "Sommerfeld_factor_at_300_K": 10.0, "coefficient_at_300_K_cm³_per_s": 5.6e-09, "cross_section_cm²": {"150 K": 4.4e-18, "450 K": 2e-15}, "its_activation_energy_near_300_K_eV": 0.14}}, "hole_capture": {"reaction": "F_O–Y_Al(0) + h⁺ → F_O–Y_Al(+1)", "centre": "neutral", "energy_released_eV": {"HSE06": 7.55, "DD-r²SCAN": 8.64, "HISS": 8.31, "r²SCAN": 6.74}, "barrier_on_the_curves_eV": {"HSE06": "over 2.5", "DD-r²SCAN": "over 2.5", "HISS": "over 2.5", "r²SCAN": "over 2.5"}, "Marcus's_barrier_eV": {"HSE06": "over 2.5", "DD-r²SCAN": "over 2.5", "HISS": "over 2.5", "r²SCAN": 2.19}, "emitted_light_eV": {"HSE06": 5.15, "DD-r²SCAN": 6.02, "HISS": 5.68, "r²SCAN": 4.37}, "its_width_at_0_K_eV": {"HSE06": 0.73, "DD-r²SCAN": 0.74, "HISS": 0.74, "r²SCAN": 0.72}, "doubts_on_the_cross_section": "In HSE06 the capture releases over three times its relaxation energy, where one vibration gives far too little, and other routes usually take over.", "direct_multiphonon_cross_section_at_300_K_cm²": {"HSE06": "under 1e-24", "DD-r²SCAN": "under 1e-24", "HISS": "under 1e-24", "r²SCAN": "under 1e-24"}, "in_HSE06": {"coupling_eV_per_u½Å": 0.096, "coupling_taken_at": "F_O–Y_Al(0)", "Sommerfeld_factor_at_300_K": 1.0}}, "agreement_between_methods": {"the_level_lies": {"in the gap's upper half": "HSE06, DD-r²SCAN, HISS and r²SCAN"}, "the_lower_barrier_on_the_curves_is": {"the electron's": "HSE06 and r²SCAN"}, "the_electron's_capture_is": {"not inverted": "HSE06, DD-r²SCAN, HISS and r²SCAN"}, "the_hole's_capture_is": {"inverted": "HSE06, DD-r²SCAN, HISS and r²SCAN"}, "range_of_λ_among_the_hybrids_as_percent_of_its_mean": 16}, "atoms_in_HSE06": {"orbital_that_takes_the_carrier": "By Löwdin's projections at x = 0.5 and one k-point, which can make like atoms differ, it has 39% on Y1 (mostly d) and 16% on Al3 (mostly p), and 7% on the half of the atoms that is furthest from the defect.", "bonds_and_near_distances_that_change_most_Å_from_+1_to_0": ["Al3–F1 2.196 → 2.647", "O7–Y1 3.027 → 3.422", "O6–Y1 3.008 → 3.381", "O8–Y1 3.072 → 3.411", "Y1–Al3 3.07 → 2.77", "Al2–F1 1.993 → 1.825", "O4–Al3 1.945 → 2.111"], "columns": "atom | place at x = 0, in Å from the defect's middle | move to x = 1, in Å | moments at x = 0 and 1, in μB | Bader charges likewise", "nearest_atoms": ["F1 | -0.41 -0.72 0.85 | -0.22 -0.32 -0.18 | 0.00 0.09 | -0.93 -0.96", "Y1 | 0.41 0.72 -0.85 | -0.01 -0.06 0.36 | 0.00 0.28 | 2.22 2.02", "Al1 | -2.12 -0.70 1.76 | 0.02 -0.01 -0.03 | 0.00 0.03 | 2.59 2.59", "Al2 | 0.44 -2.26 -0.09 | -0.02 -0.05 -0.03 | 0.00 0.01 | 2.59 2.59", "O1 | 1.47 2.37 -1.36 | -0.03 -0.09 0.00 | 0.00 0.01 | -1.64 -1.66", "O2 | -1.59 0.79 -1.34 | 0.07 0.02 -0.03 | 0.00 0.00 | -1.65 -1.66", "O3 | 1.25 -1.09 -1.36 | -0.05 0.01 -0.03 | 0.00 0.00 | -1.65 -1.66", "Al3 | 0.42 0.79 2.22 | -0.01 0.01 0.05 | 0.00 0.26 | 2.59 2.18", "O4 | 1.85 0.72 0.90 | 0.21 0.10 0.05 | 0.00 0.07 | -1.67 -1.70", "O5 | -0.41 1.95 0.91 | -0.06 0.19 0.01 | 0.00 0.07 | -1.67 -1.69", "O6 | 1.99 0.59 -3.41 | 0.03 -0.01 -0.06 | 0.00 0.00 | -1.72 -1.73", "O7 | -0.35 2.15 -3.42 | -0.01 0.03 -0.06 | 0.00 0.00 | -1.72 -1.73", "O8 | -0.53 -0.66 -3.43 | -0.02 -0.02 -0.06 | 0.00 0.00 | -1.72 -1.73"]}, "curves_in_HSE06": {"columns": "x | Q in u½Å | the cell's energy in eV above its own minimum, of F_O–Y_Al(+1) | of F_O–Y_Al(0). Brackets mark a point that the curve leaves out, as one charge's electrons are changing their state there or before it, and a dash one that wasn't obtained.", "points": ["-0.96 | -4.21 | 2.644 | (3.268)", "-0.73 | -3.21 | 1.430 | (2.070)", "-0.50 | -2.19 | 0.622 | (1.272)", "-0.26 | -1.12 | 0.156 | (0.805)", "0.00 | 0.00 | 0.000 | (0.613)", "0.25 | 1.10 | 0.137 | (0.572)", "0.50 | 2.20 | 0.529 | 0.387", "0.75 | 3.30 | 1.156 | 0.119", "1.00 | 4.40 | 2.004 | 0.000", "1.28 | 5.64 | 3.221 | 0.183", "1.50 | 6.62 | 4.388 | 0.614", "1.75 | 7.69 | 5.886 | 1.410", "2.00 | 8.81 | 7.688 | 2.609"]}, "host_crystal": {"primitive_cell_Å": ["-4.7596 0.0000 0.0000", "2.3798 -4.1219 0.0000", "-2.3798 1.3740 4.3321"], "supercell_matrix": [[-2, -3, -1], [0, 2, -1], [3, 0, -1]], "nearest_image_Å": 12.7, "means_over_directions_in_r²SCAN": {"optical_permittivity": 3.1, "static_permittivity": 10.1, "mean_longitudinal_optical_phonon_meV": 108}, "masses_of_one_band_and_valley_in_HSE06": {"electron": {"density_of_states": 0.38, "harmonic_mean": 0.38}, "hole": {"density_of_states": 2.1, "harmonic_mean": 0.9}}}, "notes_on_the_results": {"notes_with_values_in_HSE06_unless_they_name_another_method": ["This F_O–Y_Al(0) lies 0.22 eV above the lowest that was found at that charge, and so is metastable. The level between the two charges' lowest states is at 7.33 eV from the valence band's edge.", "F_O–Y_Al(0) is never the lowest charge (a negative U), by at least 0.34 eV: +1 and -1 are equal at 6.99 eV from the valence band's edge.", "In DD-r²SCAN and HISS the carrier changes its orbital on the defect between the minima. The curves keep to one orbital, so barriers beyond that change are less sure.", "In r²SCAN the curves leave out one or more points at or between the minima, from where the energy or slope breaks from their trend, so barriers beyond that are less sure."]}, "run_times": ["HSE06 relaxation and search for lower electronic states in our DFT code, 4 runs (190 atoms): 19 to 31 s each on one H100.", "HSE06 in our DFT code: both charges' relaxations, the points of both curves, and the searches for lower electronic states (190 atoms): 209 s on one H100.", "HSE06 relaxation of the perfect supercell, and band edges in the primitive cell, in our DFT code (190 atoms): 22 s on one H200.", "HSE06 electron–phonon couplings with the band edges in our DFT code (190 atoms): 72 s on one H100.", "DD-r²SCAN in our DFT code: both charges' relaxations, the points of both curves, and the searches for lower electronic states (190 atoms): 293 s on one H100.", "DD-r²SCAN relaxation of the perfect supercell, and band edges in the primitive cell, in our DFT code (190 atoms): 15 s on one H100.", "HISS in our DFT code: both charges' relaxations, the points of both curves, and the searches for lower electronic states (190 atoms): 224 s on one H100.", "HISS relaxation of the perfect supercell, and band edges in the primitive cell, in our DFT code (190 atoms): 28 s on one H200.", "r²SCAN in our DFT code: both charges' relaxations, the points of both curves, and the searches for lower electronic states (190 atoms): 574 s on 32 vCPUs (Intel Xeon 6975P-C).", "r²SCAN relaxation of the perfect supercell, and band edges in the primitive cell, in our DFT code (190 atoms): 20 s on 32 vCPUs (Intel Xeon)."]}